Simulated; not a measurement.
{"material": "amorphous SiO₂/largely crystalline HfO₂ with an oxide layer of 50% B and 50% Sc", "family": "dipole layers between amorphous silica and largely crystalline hafnia", "design": {"dopant": "B", "codopant": "Sc", "share": 50}, "added_cations_1e14_per_cm2": {"B": 3.63, "Sc": 3.63}, "method": "Learned potentials made this structure. NEP89 quenched the two films, and PET-MAD relaxed them, and then, with every mass set to 25 u, melted the middle of the stack at 5000 K, held it at 3200 K for 4.5 ps, cooled it to 1400 K in 9 ps and then to 100 K, and relaxed it. r²SCAN at 500 eV (PAW, Γ point, dipole correction) then relaxed it for up to 12 steps, towards 0.12 eV/Å. Atoms tagged 0 stayed where the potentials put them, and those tagged 2 moved as one body. The undoped stacks' and crystalline oxides' values were calculated beforehand in the DFT code, with the same PAW files. A threshold shift is the vacuum step of a blank, which is the same stack with a layer of HfO₂, less this stack's.", "check_against_measurements": "This method missed its check: for six elements, differences between mean shifts were 0.32 V off, where 0.25 was allowed and predicting no change gives 0.44. That supports a large change's direction, and not its size. The other quantities are unchecked. No measured shift was compared for B. Measured with Sc alone, in other stacks: −0.05 V for a whole film of its oxide, with fixed charge taken out (Adachi et al., ECS Transactions 11(4), 157, 2007).", "limits": "There is no silicon channel, gate metal or fixed charge, and the layer was put at the interface by hand. The potentials have no explicit long-range electrostatics. PET-MAD's energies favour large dipoles more than r²SCAN's do, so it probably exaggerates differences between layers. The slab's free faces can set its gap. The melt's height is fixed by an assumed volume for each oxide, which the added thickness mostly repeats.", "note": "This is one small glass. Its step scatters from glass to glass by 0.6 to 1.2 V, depending on the layer, so only the mean of many is a prediction. A state's shares are as the DFT code divides it among the atoms, and another division would give other shares.", "zero_of_the_shifts": "The blank only adds HfO₂ to HfO₂, which should shift nothing, yet its vacuum step lies 0.26 ± 0.05 V from that of the stack with no layer, for an unknown cause. So the zero of these shifts is unsure by about that much, and those from the blank were mostly more negative than the measured ones. This layer's mean shift is negative from the blank and positive from the stack with no layer, so the calculation doesn't show which way it moves a threshold.", "threshold_shift_of_all_cells_V": {"mean": -0.208, "standard_error": 0.075, "cells": 126, "mean_from_the_stack_with_no_layer": 0.061}, "r2SCAN": {"vacuum_step_hafnia_less_silica_eV": -1.182, "slab_gap_eV": 3.98, "highest_filled_state_shares": {"Si": 0.0, "O": 0.96, "Hf": 0.04, "B": 0.0, "Sc": 0.0}, "lowest_empty_state_shares": {"Si": 0.0, "O": 0.34, "Hf": 0.33, "B": 0.0, "Sc": 0.33}, "threshold_shift_V": -0.596, "largest_force_left_eV_per_angstrom": 0.088, "dopants": {"B": {"effective_coordination_number": 3.12, "oxygen_bond_angstrom": 1.388, "share_of_its_oxygens_on_Si": 0.42, "share_of_its_oxygens_on_Hf": 0.42}, "Sc": {"effective_coordination_number": 4.48, "oxygen_bond_angstrom": 2.042, "share_of_its_oxygens_on_Si": 0.38, "share_of_its_oxygens_on_Hf": 0.62}}, "Si_O_Si_bridges": 40, "oxygens_on_one_Si": 17, "O_O_bonds": 0}, "structure_from_the_learned_potentials": {"cell_angstrom": [10.5, 10.5, 29.0], "elements": "Si O O Si O O O O O O O O O O Si O O O O Si O Si O Si O O O Si O O Si O Si Si O O O O O Si O O Si Si Si Si Si O O O O O O Si Si O O O Si Si Si Si O O O O O O Si Si O O O O O Hf O O Hf Hf O O O Hf Hf O Hf O Hf O O Hf O O O O O O O O O O Hf Hf O Hf O Hf Hf Hf O O Hf O O O O O O O O Hf O O O O O O Hf O O Hf O Hf Hf O Hf O Hf Hf Hf O O O O O O O O B O O Sc Sc O Sc O O O B B B O Sc", "tags": "01100000110010110111111101010010011001101110101111100110110000110000011012222112121222122211122222122121112111112111221112112121122211112221212211111111111111111111", "positions_angstrom": [[5.218, 5.362, 8.192], [0.97, 6.118, 11.996], [8.115, 3.758, 9.573], [4.324, 3.213, 6.303], [1.137, 1.319, 6.119], [6.629, 0.207, 6.322], [0.399, 10.289, 8.273], [4.559, 6.758, 7.633], [1.694, 5.497, 9.44], [3.084, 0.288, 18.984], [2.836, 3.386, 5.661], [2.194, 7.564, 6.849], [0.867, 8.022, 10.054], [7.838, 1.337, 8.439], [1.631, 3.843, 9.311], [9.667, 5.955, 10.182], [4.456, 1.588, 6.432], [9.249, 9.448, 10.07], [6.262, 6.933, 11.391], [7.143, 2.608, 14.418], [5.354, 5.457, 9.771], [4.173, 10.018, 9.627], [3.208, 0.633, 10.354], [7.584, 9.148, 17.101], [0.028, 6.51, 5.701], [8.554, 1.33, 10.895], [10.154, 7.907, 7.854], [0.721, 6.444, 10.426], [5.563, 3.87, 5.427], [4.366, 4.037, 7.726], [2.111, 6.008, 13.156], [4.326, 9.26, 6.481], [7.028, 4.199, 6.129], [9.428, 4.638, 9.263], [9.423, 10.177, 12.764], [3.38, 8.829, 8.845], [7.637, 2.713, 6.337], [4.828, 9.22, 10.894], [4.339, 2.346, 12.078], [1.472, 2.885, 6.398], [5.983, 2.482, 15.528], [7.265, 9.498, 11.493], [6.046, 8.516, 11.709], [0.607, 7.782, 6.531], [1.959, 3.069, 13.649], [0.201, 0.11, 6.652], [8.686, 10.266, 11.358], [5.923, 4.597, 11.876], [7.932, 4.048, 14.322], [0.309, 9.721, 15.507], [5.656, 8.592, 13.295], [1.792, 2.91, 7.989], [9.182, 0.542, 6.34], [5.79, 2.958, 11.777], [7.732, 2.182, 9.798], [9.522, 5.233, 7.75], [6.209, 2.355, 10.336], [2.751, 3.26, 10.283], [10.381, 8.952, 9.086], [7.81, 1.194, 6.837], [5.103, 0.162, 6.873], [3.623, 8.076, 7.42], [0.078, 3.558, 9.675], [6.741, 2.297, 12.9], [5.194, 0.178, 8.481], [0.514, 9.245, 5.817], [6.644, 5.122, 7.424], [0.252, 3.848, 5.925], [9.777, 5.136, 6.163], [3.009, 1.996, 11.239], [2.677, 4.467, 13.196], [8.309, 4.967, 5.441], [0.012, 1.717, 19.396], [5.515, 8.39, 21.748], [5.516, 5.671, 21.564], [2.018, 6.925, 23.145], [2.017, 5.672, 21.564], [6.2, 10.182, 17.457], [1.727, 1.568, 18.324], [5.513, 1.67, 23.137], [7.178, 9.837, 19.922], [3.763, 0.377, 23.502], [4.096, 8.81, 19.843], [7.264, 9.508, 22.034], [0.265, 4.263, 22.051], [2.012, 3.145, 21.755], [2.648, 6.964, 16.422], [7.261, 2.817, 23.571], [9.012, 1.67, 23.14], [9.014, 3.148, 21.758], [7.746, 8.998, 15.421], [7.081, 1.684, 17.071], [2.797, 2.271, 14.792], [7.264, 8.072, 23.567], [2.008, 0.422, 21.55], [9.019, 5.676, 21.57], [9.011, 0.423, 21.551], [2.017, 8.392, 21.747], [0.791, 7.004, 19.357], [0.262, 2.817, 23.573], [5.513, 0.419, 21.55], [2.007, 0.709, 16.367], [3.764, 4.26, 22.044], [1.979, 8.755, 19.072], [0.308, 4.32, 19.964], [5.576, 3.731, 19.156], [3.766, 8.073, 23.566], [1.987, 5.162, 19.196], [5.316, 10.471, 19.293], [0.111, 4.579, 15.937], [5.411, 5.466, 18.182], [7.295, 4.122, 20.016], [5.515, 6.924, 23.146], [10.052, 3.241, 17.214], [3.888, 4.613, 19.991], [3.161, 6.915, 18.452], [7.261, 0.375, 23.506], [3.768, 5.628, 23.518], [1.454, 5.448, 17.138], [0.095, 9.241, 20.025], [7.122, 6.902, 19.525], [3.766, 9.508, 22.03], [8.027, 1.761, 18.961], [7.266, 3.745, 17.557], [7.266, 5.629, 23.524], [9.093, 5.594, 18.504], [9.016, 8.395, 21.756], [6.576, 7.763, 17.099], [9.24, 0.113, 19.135], [5.515, 3.144, 21.752], [0.273, 5.629, 23.527], [2.011, 1.67, 23.138], [8.522, 0.119, 17.149], [7.292, 5.89, 17.618], [9.17, 3.458, 19.029], [8.21, 1.575, 15.093], [0.266, 9.51, 22.032], [0.26, 0.375, 23.507], [9.018, 6.927, 23.152], [9.268, 7.222, 19.69], [7.264, 4.262, 22.049], [8.753, 8.498, 18.18], [3.762, 2.818, 23.567], [0.27, 8.073, 23.566], [3.024, 10.421, 14.366], [1.586, 6.3, 14.712], [2.418, 3.359, 18.339], [3.186, 7.115, 12.746], [0.608, 10.219, 17.921], [1.11, 9.945, 16.578], [8.88, 5.647, 15.795], [4.174, 7.674, 15.349], [5.151, 6.859, 19.747], [9.175, 10.309, 14.708], [6.624, 5.75, 15.391], [6.182, 7.671, 15.096], [1.822, 2.047, 12.361], [1.994, 8.727, 16.957], [5.376, 1.867, 18.5], [2.646, 0.948, 15.13], [7.802, 5.133, 15.097], [5.846, 5.67, 11.021], [0.566, 3.504, 14.354], [3.682, 8.745, 13.655]]}, "structure_after_r2SCAN": {"cell_angstrom": [10.5, 10.5, 29.0], "elements": "Si O O Si O O O O O O O O O O Si O O O O Si O Si O Si O O O Si O O Si O Si Si O O O O O Si O O Si Si Si Si Si O O O O O O Si Si O O O Si Si Si Si O O O O O O Si Si O O O O O Hf O O Hf Hf O O O Hf Hf O Hf O Hf O O Hf O O O O O O O O O O Hf Hf O Hf O Hf Hf Hf O O Hf O O O O O O O O Hf O O O O O O Hf O O Hf O Hf Hf O Hf O Hf Hf Hf O O O O O O O O B O O Sc Sc O Sc O O O B B B O Sc", "tags": "01100000110010110111111101010010011001101110101111100110110000110000011012222112121222122211122222122121112111112111221112112121122211112221212211111111111111111111", "positions_angstrom": [[5.218, 5.362, 8.192], [0.966, 6.124, 11.997], [8.12, 3.771, 9.559], [4.324, 3.213, 6.303], [1.137, 1.319, 6.119], [6.629, 0.207, 6.322], [0.399, 10.289, 8.273], [4.559, 6.758, 7.633], [1.689, 5.508, 9.44], [3.31, 0.322, 18.869], [2.836, 3.386, 5.661], [2.194, 7.564, 6.849], [0.862, 8.031, 10.063], [7.838, 1.337, 8.439], [1.632, 3.853, 9.305], [9.665, 5.964, 10.181], [4.456, 1.588, 6.432], [9.234, 9.453, 10.038], [6.33, 6.95, 11.305], [7.254, 2.644, 14.359], [5.339, 5.45, 9.767], [4.179, 10.014, 9.624], [3.228, 0.64, 10.339], [7.804, 9.165, 17.023], [0.028, 6.51, 5.701], [8.599, 1.363, 10.878], [10.154, 7.907, 7.854], [0.716, 6.451, 10.428], [5.563, 3.87, 5.427], [4.366, 4.037, 7.726], [2.156, 6.024, 13.109], [4.326, 9.26, 6.481], [7.028, 4.199, 6.129], [9.433, 4.648, 9.264], [9.446, 10.151, 12.709], [3.38, 8.829, 8.845], [7.637, 2.713, 6.337], [4.816, 9.207, 10.901], [4.366, 2.382, 12.046], [1.472, 2.885, 6.398], [6.14, 2.537, 15.514], [7.246, 9.575, 11.397], [6.097, 8.524, 11.644], [0.607, 7.782, 6.531], [2.061, 3.098, 13.588], [0.201, 0.11, 6.652], [8.695, 10.294, 11.319], [5.972, 4.62, 11.857], [8.057, 4.069, 14.232], [0.527, 9.75, 15.393], [5.779, 8.573, 13.243], [1.792, 2.91, 7.989], [9.182, 0.542, 6.34], [5.821, 2.983, 11.758], [7.747, 2.196, 9.788], [9.522, 5.233, 7.75], [6.224, 2.363, 10.318], [2.764, 3.271, 10.259], [10.381, 8.952, 9.086], [7.81, 1.194, 6.837], [5.103, 0.162, 6.873], [3.623, 8.076, 7.42], [0.082, 3.567, 9.676], [6.776, 2.315, 12.87], [5.194, 0.178, 8.481], [0.514, 9.245, 5.817], [6.644, 5.122, 7.424], [0.252, 3.848, 5.925], [9.777, 5.136, 6.163], [3.043, 2.009, 11.21], [2.75, 4.497, 13.096], [8.309, 4.967, 5.441], [0.272, 1.751, 19.306], [5.792, 8.426, 21.658], [5.793, 5.706, 21.473], [2.295, 6.961, 23.055], [2.294, 5.707, 21.473], [6.433, 10.204, 17.385], [1.964, 1.614, 18.202], [5.79, 1.706, 23.046], [7.454, 9.871, 19.828], [4.04, 0.412, 23.411], [4.349, 8.862, 19.767], [7.541, 9.543, 21.944], [0.542, 4.298, 21.961], [2.289, 3.181, 21.664], [2.843, 6.974, 16.369], [7.539, 2.853, 23.481], [9.289, 1.706, 23.049], [9.292, 3.184, 21.668], [7.927, 9.006, 15.343], [7.301, 1.712, 16.989], [2.957, 2.331, 14.704], [7.541, 8.107, 23.477], [2.285, 0.457, 21.46], [9.296, 5.712, 21.479], [9.289, 0.459, 21.46], [2.294, 8.428, 21.657], [1.058, 7.044, 19.27], [0.54, 2.852, 23.482], [5.79, 0.455, 21.459], [2.234, 0.727, 16.26], [4.042, 4.296, 21.953], [2.227, 8.81, 18.971], [0.576, 4.352, 19.879], [5.84, 3.769, 19.09], [4.043, 8.109, 23.476], [2.249, 5.185, 19.118], [5.575, 10.506, 19.219], [0.309, 4.658, 15.872], [5.677, 5.51, 18.125], [7.569, 4.158, 19.927], [5.793, 6.959, 23.056], [10.305, 3.272, 17.123], [4.148, 4.636, 19.91], [3.417, 6.963, 18.355], [7.539, 0.411, 23.416], [4.045, 5.664, 23.428], [1.675, 5.46, 17.096], [0.358, 9.282, 19.93], [7.402, 6.933, 19.455], [4.043, 9.544, 21.94], [8.299, 1.792, 18.844], [7.51, 3.779, 17.482], [7.543, 5.664, 23.434], [9.366, 5.628, 18.399], [9.293, 8.43, 21.666], [6.78, 7.787, 17.046], [9.498, 0.147, 19.025], [5.792, 3.18, 21.662], [0.55, 5.665, 23.436], [2.289, 1.706, 23.048], [8.75, 0.137, 17.03], [7.552, 5.914, 17.528], [9.438, 3.49, 18.943], [8.334, 1.596, 14.992], [0.544, 9.546, 21.942], [0.537, 0.411, 23.417], [9.295, 6.962, 23.062], [9.531, 7.244, 19.6], [7.542, 4.298, 21.958], [8.993, 8.511, 18.072], [4.04, 2.853, 23.477], [0.547, 8.108, 23.475], [3.26, 10.493, 14.25], [1.682, 6.278, 14.685], [2.69, 3.384, 18.248], [3.194, 7.162, 12.688], [0.83, 10.25, 17.811], [1.329, 9.969, 16.468], [9.037, 5.656, 15.718], [4.321, 7.687, 15.254], [5.434, 6.918, 19.659], [9.347, 10.333, 14.666], [6.787, 5.791, 15.306], [6.331, 7.704, 15.053], [1.863, 2.047, 12.335], [2.195, 8.744, 16.849], [5.643, 1.894, 18.466], [2.85, 0.999, 15.024], [7.955, 5.156, 15.007], [5.881, 5.683, 10.992], [0.683, 3.526, 14.317], [3.808, 8.768, 13.564]]}, "run_times": ["melt and quench of 2 cells with the learned potential PET-MAD, 64 runs (164 atoms): 2,344 to 6,112 s each on 4 vCPUs (AMD EPYC, Intel Xeon).", "r²SCAN relaxation, 128 runs (164 atoms): 100 to 1,274 s each on 16 vCPUs (AMD EPYC, Intel Xeon).", "HSE06 single point, 4 runs (164 atoms): 484 to 896 s each on 16 vCPUs (AMD EPYC, Intel Xeon)."]}